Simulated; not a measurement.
{"material": "amorphous Al₀.₇Y₀.₃O₁.₅ on monolayer MoTe₂", "family": "amorphous insulators on monolayer channels", "design": {"channel": "MoTe2", "host": "Al", "guest": "Y", "share": 0.3, "nitrogen": 0}, "what": "one cell of amorphous Al₀.₇Y₀.₃O₁.₅", "formula": "Al32Y14O69", "method": "Quenched from the melt with the learned potential PET-MAD, which also gave the vibrations, and relaxed with its cell in r²SCAN (our DFT code). The gap with vibrations is from one snapshot, so its difference from the gap at rest is noisy. A gap is at Γ. It passes over one filled level for every 20 anions, and up to as many empty ones that are spread over fewer than ten atoms. Our DFT code is version 0.2.0, and VASP is version 6.6.1, in our patched build r10. PET-MAD gives forces in two ways, as the gradient of its energy and by a quicker direct prediction, which needn't agree with it. This cell was quenched with the gradient, and the glasses in the method's own check against measurements with the direct forces. The optical permittivity is from r²SCAN in VASP.", "check_against_measurements": {"summary": "This method failed its check, against 20 barriers for holes by photoemission on MoS₂ and WS₂ of one or more layers. A change of insulator was 1.31 eV off (root mean square), where 0.5 was allowed and predicting no change gives 1.28. The values were 1.0 eV off, and the worst, one each of TiO₂ and ZnO, 2.5 eV. Three changes of channel on silica were 0.95 eV off, against 0.57. Six conduction edges by internal photoemission were from 0.4 eV too low to 1.4 eV too high. These figures are from before hydrogen was tethered to the anions in the melt. The channel's gap, which the barrier for electrons subtracts, is unchecked, as are the density, the permittivity and the bonds.", "properties": {}}, "caveats": ["By our own rule, a cell is partly crystallised if its cations' strongest Bragg peak is over half a perfect crystal's. Glassy ones have 0.15 to 0.4 of it, and some lie between.", "The hybrid's gaps of these glasses can miss those of real films by about 2 eV either way. Silica's is 9.9 eV against a measured 8.9 (Afanas'ev and Stesmans, 2000)."], "quench_ps": 13.8, "partly_crystallised": false, "density_g_cm3": 3.643, "optical_permittivity_zz": 3.007, "gap_ev": {"r2scan": 4.376, "hse06": 5.41, "dielectric_dependent_pbe0": 6.941, "dielectric_dependent_pbe0_with_vibrations": 6.583}, "cations": {"Al": {"anions_around": 4.438, "median_bond_angstrom": 1.798}, "Y": {"anions_around": 6.643, "median_bond_angstrom": 2.343}}, "largest_force_left_ev_angstrom": 0.044, "structure_from_learned_potential": {"lattice_angstrom": [[11.372, 0.0, 0.0], [0.0, 11.372, 0.0], [0.0, 0.0, 11.372]], "sites_fractional": [["Y", 0.6593, 0.2124, 0.6026], ["Al", 0.7391, 0.5246, 0.2668], ["Al", 0.8057, 0.4974, 0.026], ["Al", 0.9802, 0.2634, 0.563], ["Al", 0.4787, 0.2683, 0.9159], ["O", 0.4967, 0.2759, 0.6579], ["O", 0.6587, 0.7803, 0.5867], ["O", 0.1587, 0.5939, 0.1653], ["Al", 0.9313, 0.2037, 0.8194], ["Y", 0.4758, 0.4805, 0.6887], ["O", 0.1374, 0.8413, 0.9794], ["O", 0.3676, 0.2573, 0.4331], ["Al", 0.3464, 0.6349, 0.4839], ["O", 0.8787, 0.9486, 0.6525], ["O", 0.8067, 0.5844, 0.8922], ["O", 0.4284, 0.2654, 0.0719], ["O", 0.4193, 0.7713, 0.4557], ["O", 0.2675, 0.0842, 0.1538], ["O", 0.3525, 0.6282, 0.6437], ["Al", 0.9519, 0.881, 0.2725], ["O", 0.8219, 0.3939, 0.276], ["Al", 0.0555, 0.7569, 0.8719], ["Al", 0.3127, 0.6757, 0.1876], ["Al", 0.0478, 0.0906, 0.3498], ["O", 0.0845, 0.1832, 0.4806], ["O", 0.6514, 0.4691, 0.0019], ["Y", 0.5267, 0.829, 0.7497], ["O", 0.622, 0.7138, 0.9932], ["O", 0.1268, 0.9464, 0.6131], ["Al", 0.3335, 0.4084, 0.3981], ["O", 0.28, 0.1172, 0.6332], ["Al", 0.2027, 0.6802, 0.6833], ["Al", 0.6467, 0.5932, 0.9018], ["O", 0.1046, 0.3145, 0.1289], ["O", 0.6212, 0.9062, 0.1033], ["O", 0.8633, 0.0626, 0.8945], ["O", 0.4939, 0.9551, 0.5888], ["Y", 0.3054, 0.9209, 0.5255], ["O", 0.2183, 0.4855, 0.4758], ["Y", 0.2407, 0.2023, 0.0044], ["O", 0.4544, 0.7527, 0.1918], ["Al", 0.1251, 0.0958, 0.6046], ["O", 0.9154, 0.8417, 0.8971], ["Al", 0.1738, 0.4365, 0.1941], ["Al", 0.8502, 0.0411, 0.5317], ["O", 0.9393, 0.988, 0.4176], ["O", 0.3601, 0.5879, 0.0648], ["O", 0.2073, 0.0231, 0.8923], ["O", 0.0555, 0.9928, 0.2124], ["Al", 0.665, 0.969, 0.2347], ["Al", 0.2282, 0.9587, 0.2425], ["O", 0.6813, 0.9556, 0.8118], ["O", 0.9451, 0.3602, 0.8415], ["O", 0.441, 0.4198, 0.8836], ["O", 0.0599, 0.6308, 0.9594], ["O", 0.6089, 0.8815, 0.3531], ["Al", 0.6144, 0.9069, 0.5083], ["Y", 0.2665, 0.5371, 0.9006], ["O", 0.1833, 0.0066, 0.3863], ["O", 0.6999, 0.0386, 0.5065], ["O", 0.6419, 0.3178, 0.4462], ["O", 0.4461, 0.4967, 0.4663], ["O", 0.3839, 0.9625, 0.3084], ["O", 0.3457, 0.9169, 0.7495], ["O", 0.0574, 0.4441, 0.3001], ["Y", 0.9456, 0.5383, 0.746], ["O", 0.9851, 0.7638, 0.3703], ["O", 0.9133, 0.3962, 0.0689], ["Al", 0.8367, 0.9332, 0.7989], ["Al", 0.3628, 0.2455, 0.5902], ["Al", 0.7234, 0.6396, 0.5538], ["O", 0.0196, 0.1734, 0.691], ["O", 0.8687, 0.644, 0.6021], ["O", 0.8492, 0.1999, 0.5156], ["O", 0.5915, 0.4663, 0.2673], ["O", 0.1874, 0.7251, 0.5301], ["O", 0.3008, 0.6251, 0.3328], ["Al", 0.1656, 0.4358, 0.6119], ["Al", 0.9646, 0.3465, 0.2193], ["Al", 0.2765, 0.8677, 0.8913], ["Y", 0.7587, 0.2245, 0.331], ["O", 0.6413, 0.509, 0.592], ["O", 0.149, 0.5373, 0.7256], ["O", 0.4178, 0.8487, 0.9504], ["Y", 0.7889, 0.7842, 0.0684], ["O", 0.2169, 0.8054, 0.1885], ["O", 0.3157, 0.3949, 0.2446], ["O", 0.0375, 0.1857, 0.9492], ["O", 0.7932, 0.602, 0.1452], ["O", 0.9509, 0.2005, 0.2805], ["O", 0.2862, 0.3582, 0.6557], ["O", 0.7105, 0.5915, 0.4031], ["Al", 0.1002, 0.723, 0.0905], ["Al", 0.5154, 0.8052, 0.0569], ["Al", 0.0313, 0.3446, 0.9769], ["Y", 0.4191, 0.1581, 0.2522], ["O", 0.7817, 0.1957, 0.7493], ["O", 0.0132, 0.4064, 0.5943], ["O", 0.5594, 0.6327, 0.7844], ["O", 0.9714, 0.7938, 0.1361], ["O", 0.3697, 0.1788, 0.856], ["O", 0.0445, 0.7298, 0.723], ["O", 0.8126, 0.9269, 0.2173], ["Al", 0.6007, 0.4694, 0.4366], ["Al", 0.4656, 0.8321, 0.3228], ["O", 0.6093, 0.1944, 0.9186], ["O", 0.2394, 0.7271, 0.8281], ["Al", 0.7103, 0.1069, 0.859], ["Y", 0.1071, 0.6169, 0.3656], ["Al", 0.3096, 0.0638, 0.78], ["Y", 0.4853, 0.4503, 0.1081], ["Y", 0.9938, 0.8141, 0.5576], ["Y", 0.0256, 0.9994, 0.0124], ["O", 0.6157, 0.1148, 0.2533], ["O", 0.1785, 0.3828, 0.94]]}, "structure_after_r2scan": {"lattice_angstrom": [[11.467, 0.191, -0.012], [0.191, 11.146, 0.137], [-0.012, 0.137, 11.459]], "sites_fractional": [["Y", 0.6628, 0.2174, 0.6004], ["Al", 0.7319, 0.5299, 0.2654], ["Al", 0.8038, 0.5028, 0.0279], ["Al", 0.9792, 0.2646, 0.5639], ["Al", 0.4788, 0.2638, 0.9197], ["O", 0.4989, 0.2709, 0.6595], ["O", 0.6585, 0.7825, 0.5856], ["O", 0.1595, 0.5894, 0.1688], ["Al", 0.932, 0.2091, 0.8217], ["Y", 0.477, 0.4787, 0.6903], ["O", 0.1382, 0.8423, 0.9813], ["O", 0.3687, 0.2554, 0.4376], ["Al", 0.3404, 0.6319, 0.4863], ["O", 0.8828, 0.9527, 0.6509], ["O", 0.8066, 0.5917, 0.8941], ["O", 0.4248, 0.262, 0.0711], ["O", 0.4162, 0.7659, 0.4544], ["O", 0.2638, 0.083, 0.1517], ["O", 0.3472, 0.625, 0.6457], ["Al", 0.9495, 0.881, 0.2697], ["O", 0.8193, 0.3972, 0.2728], ["Al", 0.0624, 0.7582, 0.8696], ["Al", 0.3152, 0.6704, 0.1903], ["Al", 0.0484, 0.0885, 0.3523], ["O", 0.0815, 0.177, 0.4856], ["O", 0.6515, 0.4765, 0.0033], ["Y", 0.5404, 0.8324, 0.7467], ["O", 0.6208, 0.7308, 0.9769], ["O", 0.1336, 0.94, 0.6137], ["Al", 0.3343, 0.4107, 0.3978], ["O", 0.2811, 0.114, 0.6344], ["Al", 0.1987, 0.6802, 0.6809], ["Al", 0.6478, 0.6001, 0.8992], ["O", 0.1041, 0.313, 0.1282], ["O", 0.617, 0.9047, 0.1091], ["O", 0.8646, 0.0668, 0.8945], ["O", 0.4945, 0.9625, 0.5807], ["Y", 0.3093, 0.9227, 0.5221], ["O", 0.2173, 0.4799, 0.4796], ["Y", 0.2409, 0.1951, 0.9967], ["O", 0.4585, 0.7421, 0.1957], ["Al", 0.1262, 0.0928, 0.6138], ["O", 0.9205, 0.8435, 0.8965], ["Al", 0.1739, 0.4286, 0.1969], ["Al", 0.8517, 0.0436, 0.5276], ["O", 0.9401, 0.9858, 0.4171], ["O", 0.3569, 0.5847, 0.0652], ["O", 0.2089, 0.0241, 0.8814], ["O", 0.0543, 0.9907, 0.2146], ["Al", 0.6616, 0.9711, 0.2351], ["Al", 0.2284, 0.9559, 0.2414], ["O", 0.688, 0.9643, 0.8071], ["O", 0.9455, 0.3661, 0.8449], ["O", 0.4408, 0.4186, 0.8838], ["O", 0.0686, 0.6296, 0.9613], ["O", 0.6083, 0.8795, 0.3531], ["Al", 0.616, 0.913, 0.5037], ["Y", 0.2631, 0.5355, 0.9011], ["O", 0.1854, 0.0044, 0.3835], ["O", 0.7033, 0.042, 0.499], ["O", 0.6414, 0.3182, 0.4419], ["O", 0.4447, 0.4931, 0.4715], ["O", 0.3842, 0.9588, 0.3046], ["O", 0.3604, 0.9114, 0.7546], ["O", 0.0579, 0.4378, 0.3018], ["Y", 0.9454, 0.5435, 0.7451], ["O", 0.9816, 0.7603, 0.3684], ["O", 0.9137, 0.3997, 0.0703], ["Al", 0.843, 0.9385, 0.7968], ["Al", 0.3659, 0.2426, 0.5924], ["Al", 0.7223, 0.6377, 0.5508], ["O", 0.0195, 0.1739, 0.6956], ["O", 0.8666, 0.6437, 0.5973], ["O", 0.85, 0.2042, 0.5156], ["O", 0.5872, 0.4716, 0.266], ["O", 0.1836, 0.719, 0.5258], ["O", 0.3033, 0.6115, 0.334], ["Al", 0.1661, 0.4317, 0.6166], ["Al", 0.9636, 0.3473, 0.2199], ["Al", 0.2754, 0.8678, 0.892], ["Y", 0.7563, 0.224, 0.3271], ["O", 0.6416, 0.5058, 0.59], ["O", 0.1478, 0.5359, 0.7266], ["O", 0.4023, 0.8504, 0.9707], ["Y", 0.7874, 0.7919, 0.063], ["O", 0.2167, 0.8013, 0.1917], ["O", 0.3158, 0.3833, 0.2467], ["O", 0.0366, 0.1849, 0.9521], ["O", 0.7854, 0.6097, 0.1439], ["O", 0.9497, 0.1999, 0.2822], ["O", 0.2876, 0.3527, 0.6631], ["O", 0.7041, 0.5948, 0.4012], ["Al", 0.1016, 0.7218, 0.091], ["Al", 0.5129, 0.8064, 0.0609], ["Al", 0.0317, 0.3463, 0.9793], ["Y", 0.4109, 0.1605, 0.252], ["O", 0.7818, 0.2094, 0.7511], ["O", 0.015, 0.4074, 0.5968], ["O", 0.5609, 0.6325, 0.7794], ["O", 0.9704, 0.796, 0.133], ["O", 0.3798, 0.1701, 0.8575], ["O", 0.0388, 0.73, 0.7225], ["O", 0.8107, 0.9342, 0.2146], ["Al", 0.5973, 0.4722, 0.4357], ["Al", 0.4685, 0.8255, 0.3231], ["O", 0.6152, 0.1987, 0.9296], ["O", 0.2298, 0.7335, 0.8231], ["Al", 0.714, 0.1158, 0.8588], ["Y", 0.1067, 0.6116, 0.3643], ["Al", 0.3192, 0.0606, 0.7788], ["Y", 0.4873, 0.4467, 0.1051], ["Y", 0.9949, 0.8139, 0.553], ["Y", 0.0214, 0.9977, 0.018], ["O", 0.6101, 0.1195, 0.2534], ["O", 0.1774, 0.3794, 0.9369]]}, "run_times": ["r²SCAN and HSE06 on the channel in our DFT code, 2 runs (3 to 12 atoms): 17 to 235 s each on 16 vCPUs (AMD EPYC, Intel Xeon).", "melt and quench of the film with PET-MAD, 16 runs (172 atoms): 1,478 to 4,420 s each on 4 vCPUs (AMD EPYC, Intel Xeon).", "relaxation of the sheet on the film with PET-MAD and D3, 16 runs (208 atoms): 349 to 1,325 s each on 4 vCPUs (AMD EPYC, Intel Xeon).", "r²SCAN+rVV10 relaxation of the stack in our DFT code, 16 runs (208 atoms): 93 to 242 s each on 16 vCPUs (AMD EPYC, Intel Xeon).", "melt, quench and vibrations of the glass with PET-MAD, on its energy's gradient, 6 runs (115 atoms): 2,266 to 3,329 s each on 4 vCPUs (AMD EPYC, Intel Xeon).", "r²SCAN relaxation of the glass in our DFT code, 6 runs (115 atoms): 130 to 375 s each on 16 vCPUs (Intel Xeon).", "levels of the glass in our DFT code, once with HSE06 and twice with dielectric-dependent PBE0, 6 runs (115 atoms): 246 to 623 s each on 16 vCPUs (Intel Xeon)."]}